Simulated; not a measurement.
{"formula": "YSc5Cu6", "space_group": "Immm", "property": "Bader charges", "method": {"name": "r²SCAN, with Bader's analysis of the density", "program": "our DFT code", "known_error": "In our tests on over 100 crystals, our DFT code's and VASP's mean charges of an element differed by 0.01 e in the median, and by about 0.3 e at most, in perchlorates, where our DFT code's match a calculation with all the electrons."}, "notes": ["A Bader charge is not an oxidation state: in a salt it's usually smaller, and in an alloy it also counts how the atoms share the space.", "Our own script averages the atoms' charges, and gives any maximum of the density on a bond between two like atoms of a non-metal or metalloid to those atoms.", "Electrons between the atoms, as in an electride, count as an atom's unless the density has a maximum there."], "values": {"mean_charges_e": {"Y": 1.49, "Sc": 1.48, "Cu": -1.49}, "mean_basin_volumes_Å3": {"Y": 15.9, "Sc": 11.8, "Cu": 22.7}}, "structure": {"cell": {"a": 4.625, "b": 6.569, "c": 13.882}, "sites": [["Y", "2a", 0, 0, 0], ["Sc", "2d", 0.5, 0, 0.5], ["Sc", "4i", 0, 0, 0.3314], ["Sc", "4j", 0.5, 0, 0.1657], ["Cu", "4h", 0, 0.2236, 0.5], ["Cu", "8l", 0, 0.2628, 0.1721]], "relaxed_in": "r²SCAN", "starting_structure": "a calculated one from the Alexandria database"}, "ground_state": {"method": "r²SCAN", "program": "our DFT code", "energy_above_hull_meV_per_atom": 15, "magnetic_order": "none"}, "run_times": {"this_property": ["Our DFT code, r²SCAN single point with Bader charges (12 atoms, 432 k-points): 18 s on 16 vCPUs (AMD EPYC)."]}}